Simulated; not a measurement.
{"formula": "C10H11F3O2S", "space_group": "P2_1", "property": "electric field gradients and quadrupole couplings", "method": {"name": "r²SCAN+rVV10", "program": "dft", "known_error": "In our tests on 74 crystals, 83 quadrupole couplings of various elements lay typically 10% from the measured ones, and within 25% four times in five, though small ones can be far off."}, "notes": ["The gradients are for atoms at rest. Vzz is the tensor's principal value of largest size. A coupling is the size of eQVzz/h, for the isotope's tabulated quadrupole moment Q (Stone, IAEA, INDC(NDS)-0833, 2021). A site's number counts its element's sites in the structure's order.", "Our tests had no ²H. Where water or a CH₃, NH₃ or NH₄ group turns, a measured coupling is an average, and can be far smaller.", "The remaining notes are on the crystal's structure and ground state.", "In a crystal of molecules, the gap in r²SCAN+rVV10 was typically 35 to 45% narrower than by G₀W₀ in our tests."], "caution": "Some of these results are doubtful; see the notes after them.", "structure": {"cell": {"a": 6.172, "b": 8.859, "c": 9.7, "beta": 102.22}, "sites": [["C", "2a", 0.0076, 0, 0.2113], ["C", "2a", 0.1137, 0.9083, 0.3413], ["C", "2a", 0.2503, 0.9765, 0.8048], ["C", "2a", 0.2694, 0.8842, 0.6925], ["C", "2a", 0.3557, 0.4753, 0.2912], ["C", "2a", 0.3767, 0.5645, 0.177], ["C", "2a", 0.3627, 0.8984, 0.3538], ["C", "2a", 0.3992, 0.1709, 0.9893], ["C", "2a", 0.4252, 0.0692, 0.8707], ["C", "2a", 0.4659, 0.8876, 0.6434], ["H", "2a", 0.1038, 0.2596, 0.6274], ["H", "2a", 0.0753, 0.9689, 0.432], ["H", "2a", 0.0973, 0.977, 0.8426], ["H", "2a", 0.1326, 0.812, 0.6433], ["H", "2a", 0.2048, 0.4755, 0.3312], ["H", "2a", 0.2375, 0.6339, 0.126], ["H", "2a", 0.2356, 0.2233, 0.968], ["H", "2a", 0.4019, 0.8453, 0.2604], ["H", "2a", 0.4162, 0.1081, 0.0879], ["H", "2a", 0.4466, 0.0071, 0.3731], ["H", "2a", 0.4752, 0.7596, -0.0073], ["O", "2a", 0.0239, 0.7624, 0.327], ["O", "2a", 0.2667, 0.2725, 0.5082], ["S", "2a", 0.4911, 0.7723, 0.497], ["F", "2a", 0.0444, 0.9375, 0.0916], ["F", "2a", 0.0839, 0.1424, 0.2166], ["F", "2a", 0.2136, 0.5071, 0.8013]], "relaxed_in": "r²SCAN+rVV10", "starting_structure": "a measured one from the Crystallography Open Database"}, "values": {"sites": {"C1": {"Vzz_1e21_V_per_m2": -4.53, "asymmetry": 0.01}, "C2": {"Vzz_1e21_V_per_m2": 2.52, "asymmetry": 0.73}, "C3": {"Vzz_1e21_V_per_m2": 2.74, "asymmetry": 0.07}, "C4": {"Vzz_1e21_V_per_m2": 2.89, "asymmetry": 0.16}, "C5": {"Vzz_1e21_V_per_m2": 3.13, "asymmetry": 0.18}, "C6": {"Vzz_1e21_V_per_m2": 2.65, "asymmetry": 0.16}, "C7": {"Vzz_1e21_V_per_m2": 2.04, "asymmetry": 0.5}, "C8": {"Vzz_1e21_V_per_m2": 0.79, "asymmetry": 0.43}, "C9": {"Vzz_1e21_V_per_m2": 3.37, "asymmetry": 0.18}, "C10": {"Vzz_1e21_V_per_m2": -2.19, "asymmetry": 0.19}, "H1": {"Vzz_1e21_V_per_m2": 3.29, "asymmetry": 0.16, "isotope": "2H", "quadrupole_coupling_size_MHz": 0.227, "highest_NQR_line_MHz": 0.18}, "H2": {"Vzz_1e21_V_per_m2": 2.52, "asymmetry": 0.03, "isotope": "2H", "quadrupole_coupling_size_MHz": 0.174, "highest_NQR_line_MHz": 0.132}, "H3": {"Vzz_1e21_V_per_m2": 2.88, "asymmetry": 0.07, "isotope": "2H", "quadrupole_coupling_size_MHz": 0.199, "highest_NQR_line_MHz": 0.153}, "H4": {"Vzz_1e21_V_per_m2": 2.78, "asymmetry": 0.07, "isotope": "2H", "quadrupole_coupling_size_MHz": 0.192, "highest_NQR_line_MHz": 0.147}, "H5": {"Vzz_1e21_V_per_m2": 2.87, "asymmetry": 0.05, "isotope": "2H", "quadrupole_coupling_size_MHz": 0.198, "highest_NQR_line_MHz": 0.151}, "H6": {"Vzz_1e21_V_per_m2": 2.84, "asymmetry": 0.06, "isotope": "2H", "quadrupole_coupling_size_MHz": 0.196, "highest_NQR_line_MHz": 0.15}, "H7": {"Vzz_1e21_V_per_m2": 2.81, "asymmetry": 0.03, "isotope": "2H", "quadrupole_coupling_size_MHz": 0.194, "highest_NQR_line_MHz": 0.147}, "H8": {"Vzz_1e21_V_per_m2": 2.7, "asymmetry": 0.04, "isotope": "2H", "quadrupole_coupling_size_MHz": 0.187, "highest_NQR_line_MHz": 0.142}, "H9": {"Vzz_1e21_V_per_m2": 2.84, "asymmetry": 0.02, "isotope": "2H", "quadrupole_coupling_size_MHz": 0.196, "highest_NQR_line_MHz": 0.149}, "H10": {"Vzz_1e21_V_per_m2": 2.74, "asymmetry": 0.03, "isotope": "2H", "quadrupole_coupling_size_MHz": 0.189, "highest_NQR_line_MHz": 0.143}, "H11": {"Vzz_1e21_V_per_m2": 2.8, "asymmetry": 0.04, "isotope": "2H", "quadrupole_coupling_size_MHz": 0.194, "highest_NQR_line_MHz": 0.147}, "O1": {"Vzz_1e21_V_per_m2": 16.9, "asymmetry": 0.91, "Vzz_axis": "at 52° to the line to its nearest atom, an H", "isotope": "17O", "quadrupole_coupling_size_MHz": 10.4, "highest_NQR_line_MHz": 2.8}, "O2": {"Vzz_1e21_V_per_m2": 16.9, "asymmetry": 0.25, "Vzz_axis": "along a (towards a neighbouring S)", "isotope": "17O", "quadrupole_coupling_size_MHz": 10.4, "highest_NQR_line_MHz": 3.09}, "S": {"Vzz_1e21_V_per_m2": -19.5, "asymmetry": 0.3, "isotope": "33S", "quadrupole_coupling_size_MHz": 32.8, "highest_NQR_line_MHz": 16.7}, "F1": {"Vzz_1e21_V_per_m2": 26.9, "asymmetry": 0.02}, "F2": {"Vzz_1e21_V_per_m2": 27.1, "asymmetry": 0.04}, "F3": {"Vzz_1e21_V_per_m2": 27.1, "asymmetry": 0.03}}}, "ground_state": {"method": "r²SCAN+rVV10", "program": "dft", "energy_above_hull_meV_per_atom": 233, "magnetic_order": "none"}, "notes_on_the_results": {"notes": ["By Löwdin's projections, O1's p orbital along the axis of Vzz holds 1.31 electrons, and the two across it 1.80 each on average; O2's p orbital along the axis of Vzz holds 1.36 electrons, and the two across it 1.82 each on average. These counts move charge from anions to cations, so they compare only between sites with like neighbours, and to about 0.03 electron. In our tests such counts followed large changes of a gradient, but not always those of about 10%.", "Where the asymmetry is near 1, Vzz's sign and axis say little.", "The remaining notes are on the crystal's structure and ground state.", "Its volume ends 8% smaller than in the measured structure from which it began. The calculation leaves out thermal and zero-point expansion."]}, "run_times": {"this_property": ["r²SCAN+rVV10 single point with electric field gradients (54 atoms, 72 k-points): 26 s on 16 vCPUs (AMD EPYC).", "r²SCAN+rVV10 single point (54 atoms, 72 k-points): 25 s on 16 vCPUs (AMD EPYC).", "Together these used 14 vCPU-minutes."]}}